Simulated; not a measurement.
{"formula": "Ag2Ga2Se3S", "space_group": "C2", "property": "point defect", "of": {"defect": "Ag vacancy"}, "method": {"name": "DD-RSH-CAM supercell at one k-point, with the atoms held where r²SCAN left them after a search in PBEsol, and corrected for its size", "program": "VASP 6.6.1, with our DFT code for the band gap and the permittivities, and pydefect 0.10.1 for the correction", "known_error": "This sort of defect wasn't checked systematically, but donors' levels deeper than 0.1 eV were 0.4 eV from measured ones on average, and anion vacancies' 0.2 eV."}, "notes": ["Charges from +1 to −1 were calculated, in a supercell of 48 atoms whose images lie 10.9 Å apart. There, at one mean-value k-point, away from Γ, VASP relaxed six defect structures with PBEsol, and then, with r²SCAN, the best at each charge that the defect held. A relaxation stops, often at its first step in the second functional, once it is predicted to gain under 4 meV more in the first or 8 meV in the second, and that gain is counted. One that runs out of steps may have up to 50 meV left. The size correction (after Kumagai and Oba) uses a static permittivity of 10.1 to 10.4 by axis.", "A shallow level's depth isn't the hybrid's own, since the model takes its mass and permittivity from the study in r²SCAN.", "The remaining notes are on the crystal's structure and ground state.", "r²SCAN puts Cu's and Ag's filled d levels too high, so such a compound's gap is typically 0.6 to 1.1 eV too narrow, and can close."], "caution": "Some of these results are doubtful; see the notes after them.", "structure": {"cell": {"a": 12.29, "b": 6.011, "c": 5.883, "beta": 118.43}, "sites": [["Ag", "4c", 0.1139, 0, 0.8276], ["Ga", "4c", 0.1246, 0.4961, 0.3764], ["Se", "2a", 0, 0.7206, 0], ["Se", "4c", 0.2429, 0.2359, 0.2699], ["S", "2b", 0, 0.3002, 0.5]], "relaxed_in": "r²SCAN", "starting_structure": "a calculated one from the Materials Project"}, "values": {"host_band_gap_eV": 2.11, "stable_charges": [0, -1], "transition_levels": [{"charges": "0/-1", "above_valence_band_eV": 0.06, "below_conduction_band_eV": 2.05, "kind": "shallow acceptor"}]}, "ground_state": {"method": "r²SCAN", "program": "our DFT code", "energy_above_hull_meV_per_atom": 2, "magnetic_order": "none"}, "notes_on_the_results": {"notes": ["VASP then ran DD-RSH-CAM on two of the defect's structures and on the perfect cell, with the atoms held. Those are the states that were stable in r²SCAN or might become so, and the hybrid hasn't tested any other charge. The valence-band top is the perfect cell's highest level, moved by r²SCAN's step from its k-point to the true top, and the gap of 2.1 eV is DD-RSH-CAM's by our DFT code. DD-RSH-CAM's share of exact exchange falls from 100% at short range to 14% at long range, which is the inverse of the crystal's electronic permittivity, and is half way between at 0.4 Å.", "As the Fermi level rises through the gap, the defect's charge goes from 0 to −1. (0/−1) is shallow: no deeper state of its hole was found, and a hydrogen-like model with a calculated band mass of 0.44 free-electron masses binds it by roughly 0.056 eV. No positive state was found to be stable in the gap.", "Counting from the valence-band top, the study from r²SCAN's energies, in HSE06's gap of 1.6 eV, has (0/−1) shallow, about 0.056 eV from the valence-band top by a hydrogen-like model.", "At a charge of −1, its nearest S (at first 2.52 Å away) moves about 0.15 Å inwards, and its 3 nearest Se (at first 2.63 to 2.71 Å away) move about 0.2 Å inwards.", "In DD-RSH-CAM some of the charge is in a band at a charge of 0, so that state is left out.", "These further numbers aren't settled. A state at a charge of 0 isn't counted, since some of the charge is in a band. If it is counted, then by DD-RSH-CAM's own states, at 0 and −1, (0/−1) lies 0.18 eV above the valence-band top. The energy of so spread a hole depends on the cell. At its one k-point, the perfect crystal's highest filled level lies 0.19 eV below the valence-band top, and the hole gains up to 0.24 eV by exchange with itself."]}, "run_times": {"this_property": ["Our DFT code, r²SCAN DFPT permittivity and Born charges with their ground state (8 atoms, 135 k-points, 594-point k-mesh for the density and further k-points of its own for the field's response): 3.6 min on 16 vCPUs (AMD EPYC).", "Our DFT code, RPA@r²SCAN dielectric matrix at one q-point with its ground state (8 atoms, 4 k-points, 797 empty bands, 150 eV screening cutoff): 16 s on 16 vCPUs (AMD EPYC).", "Our DFT code, DD-RSH-CAM single point (8 atoms, 75 k-points): 1.8 min on 16 vCPUs (AMD EPYC).", "Our DFT code, DD-RSH-CAM's screened stand-in single point with band energies (8 atoms, 75 k-points, bands at 1 k-point): 1.8 min on 16 vCPUs (AMD EPYC).", "Our DFT code, r²SCAN single point (8 atoms, 60 k-points): 11 s on 4 vCPUs (AMD EPYC).", "Our DFT code, HSE06 single point with band energies (8 atoms, 75 k-points, bands at 1 k-point): 1.7 min on 16 vCPUs (AMD EPYC).", "Our DFT code, r²SCAN single point with band energies (8 atoms, 5×5×5 k-mesh, bands at 4 k-points): 20 s on 4 vCPUs (AMD EPYC).", "Our DFT code, r²SCAN DFPT Γ-point phonons, permittivity and Born charges with their ground state (8 atoms, 135 k-points, 594-point k-mesh for the density and further k-points of its own for the field's response): 5.2 min on 16 vCPUs (AMD EPYC).", "pydefect, finite-size charge corrections, 6 runs: 2 s each on 4 vCPUs (AMD EPYC), summing to 12 s.", "Its runs, timed or not, include those on the perfect crystal, and the semilocal search for the defect's structures."]}}